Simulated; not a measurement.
{"material": "amorphous Si₉₁O₉ at 2.335 g/cm³", "family": "covalent amorphous films", "design": {"base": "Si", "second": "O", "second_percent": 9, "third": null, "third_percent": 0, "fourth": null, "fourth_percent": 0, "packing": 99}, "nominal_atomic_percent": {"O": 9.0, "Si": 91.0}, "method": "One cell of this glass, which learned potentials quenched from the melt and DFT then relaxed. One cell's values scatter about the glass's. Springs hindered gas molecules from forming while it was hot, and where there is Si they also hinder any O from bonding to C or H. The density is an input. So fast a quench leaves far more dangling bonds than a real film has, and the composition may really crystallise or unmix. VASP then calculated the cells in r²SCAN+rVV10 at one k-point, without spin. A cell counts as relaxed if no force is over 0.15 eV/Å. A learned potential proposes how the ions follow a strain or a field, and directions in which it slides are pinned. That can leave one cell's modulus a fifth too high. The moduli are Voigt's averages, an upper bound. Neighbours are counted within 0.4 Å of the sum of their covalent radii but not across four-membered rings, and their means are over the atoms other than hydrogen. The mean bond length averages each kind of bond's median, and leaves out bonds to hydrogen. The formation energy is from the elements' crystals and molecules, whose runs had their own cutoff and k-meshes, with no correction. The electrons' responses are plain r²SCAN's. The spectrum is of independent electrons on a finer mesh, with the empty bands raised by HSE06's shift. The index is at 633 nm, from ε∞ in a finite field, with that spectrum's dispersion. A defect's absorption can pull a cell's index below √ε∞.", "check_against_measurements": {"summary": "Against measurements on deposited films, at their measured densities, this method's mean error, and its root-mean-square error in a change, were: Young's modulus 15% high and 31% (9 cases, and 4 with no value); index 31% high and 76% (10 cases, and 7 with no value); dielectric constant κ 4% low and 23% (13 cases, and 1 with no value). Over amorphous materials of all sorts, they were 1% high and 2% for 50 bond lengths, and 1% high and 13% for 53 coordination numbers. The index did no better than predicting no change. No formation energy or thermal conductivity was compared.", "properties": {"Young's modulus": {"bar": "missed, with an error in a change of 31%, against a bar of 22% and 143% for predicting no change", "least_change_taken_as_resolved": "37%"}, "dielectric constant κ": {"bar": "missed, with an error in a change of 23%, against a bar of 15% and 40% for predicting no change", "least_change_taken_as_resolved": "27%"}, "mean bond length": {"bar": "missed, with an error in a change of 2.7% among films, against a bar of 2% and 22% for predicting no change", "least_change_taken_as_resolved": "4%"}, "mean coordination number": {"bar": "missed, with an error in a change of 13% (15% among films), against a bar of 10% and 69% for predicting no change", "least_change_taken_as_resolved": "17%"}}, "failed": {"refractive index": "an error in a change of 76%, against a bar of 3.5% and 18% for predicting no change"}}, "atoms_in_the_cell": {"O": 9, "Si": 91}, "density_g_per_cm3": 2.335, "youngs_modulus_gpa": 117.849, "mean_coordination": 3.8, "mean_bond_length_angstrom": 2.296, "formation_energy_ev_per_atom": -0.114, "pressure_gpa": -0.102, "bulk_modulus_gpa": 72.984, "shear_modulus_gpa": 47.872, "failures": [], "structure_from_the_learned_potential": {"cubic_cell_side_angstrom": 12.429, "positions_angstrom": {"O": [[8.93, 8.379, 4.858], [8.01, 10.821, 4.503], [7.629, 9.484, 6.729], [5.053, 9.172, 6.823], [6.678, 7.047, 7.116], [6.226, 8.233, 4.805], [5.393, 10.749, 3.795], [6.875, 0.473, 3.471], [6.171, 12.151, 5.874]], "Si": [[6.281, 7.95, 12.0], [4.942, 4.674, 0.314], [2.433, 11.009, 0.174], [0.989, 8.099, 4.812], [7.321, 8.572, 1.631], [9.873, 8.376, 10.37], [2.013, 12.034, 5.72], [8.06, 0.957, 10.186], [0.886, 0.266, 0.312], [3.207, 6.584, 7.696], [4.714, 5.707, 9.349], [10.804, 4.029, 2.288], [10.93, 8.153, 0.169], [1.177, 0.608, 9.09], [2.108, 9.744, 10.731], [8.491, 10.855, 0.982], [4.857, 12.277, 8.802], [7.92, 7.111, 10.457], [12.09, 0.104, 5.622], [4.332, 3.407, 9.682], [1.081, 5.672, 8.026], [11.309, 6.122, 7.257], [9.385, 10.609, 9.777], [10.115, 7.832, 3.84], [0.606, 7.135, 0.917], [3.386, 5.571, 5.544], [3.4, 2.923, 11.881], [11.216, 4.934, 11.169], [8.823, 12.382, 8.158], [12.309, 9.683, 7.779], [2.177, 10.065, 2.263], [3.68, 8.902, 7.673], [5.702, 10.076, 11.328], [1.375, 1.775, 11.094], [3.87, 4.414, 2.416], [1.664, 3.803, 4.984], [8.738, 9.828, 5.577], [11.646, 6.53, 5.032], [1.439, 1.482, 2.259], [6.183, 7.336, 3.445], [6.891, 6.241, 8.537], [6.61, 11.63, 4.416], [8.749, 5.162, 1.945], [4.682, 3.645, 6.089], [4.33, 6.602, 11.539], [4.385, 2.653, 3.976], [6.979, 2.163, 1.064], [11.677, 2.743, 10.685], [10.808, 10.39, 0.713], [5.09, 1.302, 12.4], [6.627, 0.361, 7.315], [2.007, 7.803, 2.75], [10.197, 4.077, 7.458], [11.08, 11.589, 11.16], [6.591, 2.11, 3.359], [3.924, 6.517, 3.419], [11.832, 4.311, 4.368], [10.032, 2.953, 5.281], [7.351, 4.295, 0.253], [11.498, 7.756, 8.861], [11.923, 2.304, 8.396], [6.745, 2.831, 7.052], [4.164, 11.26, 2.79], [10.009, 1.254, 11.518], [12.006, 0.637, 3.364], [7.695, 11.232, 11.179], [1.848, 9.672, 6.411], [5.757, 1.569, 10.193], [1.942, 3.6, 1.304], [10.142, 1.86, 2.859], [8.69, 4.881, 10.821], [10.481, 1.246, 6.912], [4.139, 10.151, 9.609], [0.378, 10.954, 9.682], [3.082, 0.673, 3.742], [2.968, 0.535, 7.644], [8.875, 0.811, 1.186], [4.669, 11.512, 0.496], [3.278, 2.788, 7.705], [0.428, 6.316, 10.116], [12.324, 10.943, 2.438], [6.412, 8.453, 6.379], [8.103, 4.228, 8.501], [7.748, 3.384, 4.987], [11.703, 9.48, 4.1], [12.394, 4.863, 0.803], [7.478, 5.379, 3.836], [1.168, 3.517, 7.267], [2.021, 7.442, 11.469], [9.331, 7.381, 1.692], [10.948, 10.506, 6.044]]}}, "structure_relaxed_by_dft": {"cubic_cell_side_angstrom": 12.429, "positions_angstrom": {"O": [[8.888, 8.377, 5.12], [8.046, 10.841, 4.532], [7.535, 9.612, 6.801], [4.972, 9.193, 6.797], [6.645, 7.124, 7.147], [6.234, 8.318, 4.818], [5.477, 10.805, 3.701], [6.997, 0.57, 3.57], [6.13, 12.125, 5.861]], "Si": [[6.3, 7.954, 12.03], [4.967, 4.694, 0.333], [2.385, 10.955, 0.198], [0.952, 8.11, 4.802], [7.351, 8.604, 1.64], [9.871, 8.378, 10.369], [1.996, 12.019, 5.717], [8.044, 0.976, 10.19], [0.933, 0.301, 0.247], [3.208, 6.575, 7.696], [4.694, 5.692, 9.379], [10.81, 4.041, 2.222], [10.973, 8.19, 0.173], [1.25, 0.523, 9.066], [2.095, 9.706, 10.735], [8.514, 10.865, 0.995], [4.877, 12.233, 8.803], [7.907, 7.119, 10.463], [12.06, 0.119, 5.618], [4.292, 3.389, 9.71], [1.097, 5.599, 8.027], [11.339, 6.041, 7.257], [9.402, 10.622, 9.802], [9.799, 7.51, 4.042], [0.624, 7.12, 0.919], [3.448, 5.584, 5.554], [3.435, 2.94, 11.934], [11.211, 4.923, 11.106], [8.804, 12.383, 8.174], [12.27, 9.655, 7.799], [2.161, 10.051, 2.321], [3.626, 8.901, 7.677], [5.708, 10.078, 11.333], [1.416, 1.776, 11.027], [3.863, 4.419, 2.425], [1.641, 3.879, 4.959], [8.714, 9.893, 5.687], [11.673, 6.513, 5.043], [1.442, 1.46, 2.223], [6.258, 7.374, 3.487], [6.868, 6.27, 8.533], [6.657, 11.669, 4.406], [8.768, 5.192, 1.864], [4.657, 3.619, 6.11], [4.341, 6.621, 11.564], [4.358, 2.641, 3.988], [6.97, 2.169, 1.07], [11.702, 2.742, 10.609], [10.851, 10.434, 0.707], [5.083, 1.293, 12.42], [6.624, 0.34, 7.288], [2.018, 7.776, 2.768], [10.036, 4.096, 7.221], [11.085, 11.62, 11.148], [6.597, 2.17, 3.371], [3.975, 6.524, 3.43], [11.82, 4.3, 4.315], [10.0, 2.863, 5.1], [7.351, 4.292, 0.235], [11.473, 7.704, 8.848], [12.036, 2.115, 8.362], [6.751, 2.856, 6.981], [4.181, 11.259, 2.773], [10.015, 1.288, 11.489], [12.023, 0.581, 3.325], [7.698, 11.251, 11.188], [1.79, 9.665, 6.419], [5.733, 1.546, 10.207], [1.944, 3.6, 1.295], [10.196, 1.839, 2.798], [8.677, 4.879, 10.783], [10.393, 1.317, 6.9], [4.132, 10.119, 9.618], [0.365, 10.916, 9.696], [3.072, 0.652, 3.725], [3.029, 0.492, 7.611], [8.87, 0.821, 1.162], [4.623, 11.501, 0.482], [3.272, 2.751, 7.722], [0.443, 6.309, 10.101], [12.3, 10.833, 2.543], [6.373, 8.531, 6.4], [8.056, 4.227, 8.462], [7.765, 3.538, 4.941], [11.533, 9.347, 4.146], [12.406, 4.857, 0.759], [7.924, 5.694, 3.962], [1.178, 3.456, 7.235], [2.038, 7.415, 11.468], [9.38, 7.429, 1.701], [10.924, 10.524, 6.082]]}}, "run_times": ["melt and quenches on learned NEPs in LAMMPS, and an anneal on PET-MAD-S 1.6, 6 runs (100 atoms): 3,425 to 4,601 s each on 4 vCPUs (AMD EPYC).", "r²SCAN+rVV10 relaxation in VASP, 6 runs (100 atoms): 593 to 1,675 s each on 16 vCPUs (AMD EPYC).", "r²SCAN response to a field in VASP, with no result, 3 runs: 135 to 220 s each on 16 vCPUs (AMD EPYC).", "r²SCAN+rVV10 elastic constants in VASP, 6 runs (100 atoms): 943 to 2,263 s each on 16 vCPUs (AMD EPYC).", "HSE06 levels in VASP, 4 runs (100 atoms): 116 to 180 s each on 16 vCPUs (AMD EPYC, Intel Xeon).", "r²SCAN optical spectrum in VASP, 4 runs (100 atoms): 581 to 1,103 s each on 16 vCPUs (AMD EPYC, Intel Xeon).", "r²SCAN response to a field in VASP (100 atoms): 2,160 s on 16 vCPUs (AMD EPYC).", "r²SCAN+rVV10 force constants in VASP (100 atoms): 754 s on 16 vCPUs (Intel Xeon)."]}